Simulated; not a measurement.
{"material": "A free film of tetragonal (P4₂/nmc) HfO2 with (100) faces, 8 layers of cations thick, at -3% biaxial strain, bare", "series": ["A free film of tetragonal (P4₂/nmc) HfO2 with (100) faces, 8 layers of cations thick, bare. What changes is the strain.", "A free film of HfO2 with faces that come from the fluorite cube's {110}, 8 layers of cations thick, at -3% biaxial strain, bare. What changes is the phase and its face.", "A free film of a compound in the phase tetragonal (P4₂/nmc) with (100) faces, 8 layers of cations thick, at -3% biaxial strain, bare. What changes is the compound."], "method": "Plane-wave PAW DFT in VASP 6.6.1, with static nuclei and a 600 eV cutoff, on a neutral periodic film of Hf16O32 with 14 Å of vacuum and a dipole correction. It was cut from the crystal's r²SCAN+rVV10 structure (indexed on a cell of 3.565, 3.565 and 5.157 Å at 90.0°, 90.0° and 90.0°), with a face of 5.002 × 6.917 Å at 90.0°. Energies are on a 2×1 k-mesh that is shifted off Γ. Levels are on a 2×2 one with Γ, which can miss a band's edge, and so are HSE06's energies, as differences from r²SCAN+rVV10's. One-shot HSE06 is HSE06's energy and levels on r²SCAN+rVV10's orbitals, without self-consistency. There is no vibrational energy, substrate or electrode. The learned potential PET-MAD, with an electrostatic term of ours, relaxed 213 arrangements of a face on 1 cut between the layers of cations, with the inside held, and then 42 whole films. It also relaxed 14 starts made from the forms that like films take at another thickness or strain, in a smaller cell or in a like compound. With steps from PET-MAD, r²SCAN+rVV10 relaxed 6 structures, and this is the lowest. The others ended +0.38, +0.38, +0.39, +0.39 and +0.53 eV from it. One that only DFT keeps may have little or no barrier against leaving its phase. No larger cell was searched, and no other phase unless this film or a like one fell into it. Every atom was free, with no symmetry. The other functionals' values are single points on that structure and on its crystal's. By our own marks, a film keeps its phase if at most a twentieth of its middle layers' bonds break, as few are new, and as vectors they lie within 0.3 Å of the crystal's on average, and keep 40% of the differences between their lengths. A bond that moves by over 1.2 Å counts as broken.", "known_errors": ["r²SCAN+rVV10's bare surface energies, as means over Wulff shapes, against 17 measured on oxides, nearly all by calorimetry on powders: 28% off on average (our mark is 25%), and 7 are too large in size; the changes between them are 79% off (mark 50%), and 37 of 49 go the right way. This missed our marks. The measurements disagree too: monoclinic ZrO2 has 3.45 J/m² by its heat of solution (Radha et al., 2009), and 1.93 by that of adsorbing water (Drazin and Castro, 2015).", "r²SCAN+rVV10's shifts of the outer atoms, against 18 from diffraction on TiO2, Al2O3, MgO and ZnO: 64% off on average (our mark is 40%), and 12 are too large in size; 16 of 18 have the right sign. This missed our marks.", "The crystals' ionisation energies in HSE06, one-shot or self-consistent, against 9 from photoemission on oxides and GaN: 7% off on average (our mark is 10%), and 3 are too large in size; the changes between them are 71% off (mark 50%), and 24 of 27 go the right way. This missed our marks.", "A search with twice the effort, from another seed, found a lower form, by over 0.02 J/m², in 0 of 40 bare films that keep their phase. The largest gain was 0.00 J/m², or 0% of their mean surface energy.", "The records give the forms so found, but a film with no such start may have missed as much.", "In PBEsol, Quantum ESPRESSO's energies for each area differ from VASP's by 1.1% on average, in 82 of our bare films.", "On average over the 348 of our bare HfO2 films that had both, one-shot HSE06 differs from self-consistent HSE06 by 0.3% in the energy for each area, +0.05 eV (+0.6%) in the ionisation energy and +0.13 eV (+2.5%) in the gap.", "Another code, our DFT code, with its own PAW files, puts the polar, antipolar and tetragonal crystals' r²SCAN+rVV10 energies over the monoclinic's within 2.1 meV per cation of VASP's, and within 3.5%."], "doubts": ["Some of these results are doubtful; see the notes after them."], "thickness_at_the_crystal's_density_nm": 1.46, "r²SCAN+rVV10_phase": "Of the 96 bonds that its middle has as cut, it has broken 12, and it has made 0 new. As vectors they lie 0.63 Å from the crystal's, and have 32% of the differences between their lengths. The coordination there is 6.5. So it has left its phase, as it was cut. Of the compound's crystals that we calculated, each turned and strained to fit, the nearest to its middle is monoclinic (P2₁/c), with the atoms a root-mean-square 0.19 Å off, and the next is non-polar orthorhombic (Pbcn), at 0.34 Å. That is no close fit.", "energies": {"about": "The film's energy over that of its crystal under the same strain, for the area of its two faces, so it's their mean.", "excess_energy_J_per_m2": {"r²SCAN+rVV10": 1.527, "r²SCAN": 1.15, "PBEsol": 1.171, "LDA": 1.648, "one-shot HSE06": 0.994, "HSE06": 0.991, "spread_as_percent_of_the_main_value": 43}, "the_compound's_usual_phase": "monoclinic (P2₁/c)", "the_film's_energy_over_that_phase's_crystal_meV_per_cation": {"r²SCAN+rVV10": 606.5, "r²SCAN": 538.0, "PBEsol": 512.1, "LDA": 581.4, "one-shot HSE06": 495.1, "HSE06": 493.2}, "its_own_crystal's_part_of_that_meV_per_cation": {"r²SCAN+rVV10": 194.4, "r²SCAN": 227.7, "PBEsol": 196.1, "LDA": 136.6, "one-shot HSE06": 226.7, "HSE06": 225.7}}, "r²SCAN+rVV10_stress": {"about": "The film's stress beyond its crystal's, as the mean of its two faces. It's positive where a face would shrink, and x is along the cell's first axis.", "excess_stress_N_per_m": {"xx": 4.66, "yy": 17.73, "xy": -0.01}, "the_crystal's_own_GPa": {"xx": -13.1, "yy": -9.96, "xy": 0.05}}, "levels_eV": {"the_top's_vacuum_over_the_bottom's": {"r²SCAN+rVV10": 0.0, "r²SCAN": 0.0, "PBEsol": 0.0, "LDA": 0.0, "HSE06": 0.0}, "about_the_edges": "Against the vacuum beside each face. The film's own edges are its last filled and first empty levels, wherever in the film they lie.", "the_film's_own_edges": {"r²SCAN+rVV10": {"top": {"ionisation_energy": 6.07, "electron_affinity": 2.2}, "bottom": {"ionisation_energy": 6.07, "electron_affinity": 2.2}, "gap": 3.87}, "one-shot HSE06": {"top": {"ionisation_energy": 6.84, "electron_affinity": 1.89}, "bottom": {"ionisation_energy": 6.84, "electron_affinity": 1.89}, "gap": 4.95}, "HSE06": {"top": {"ionisation_energy": 6.79, "electron_affinity": 1.96}, "bottom": {"ionisation_energy": 6.79, "electron_affinity": 1.96}, "gap": 4.83}}}, "r²SCAN+rVV10_structure": {"about": "Coordinations are Hoppe's effective ones, with their weighted bond lengths. An anion's charge is Bader's, with its hydrogens'. A face's anions are those down to 1.2 Å under its outer layer of cations.", "space_group_within_0.05_A": "P2_1", "its_cut_leaves_two_like_faces": true, "the_crystal": {"coordination": 7.3, "bond_A": 2.143, "bader_charge_e": 2.67, "anions": ["8 O on 4 cations at 2.18 Å, -1.34 e"]}, "layers_of_cations_from_the_top": {"coordination": [5.0, 6.6, 6.5, 6.6, 6.6, 6.5, 6.6, 5.0], "bond_A": [2.08, 2.116, 2.122, 2.118, 2.119, 2.122, 2.116, 2.08], "bader_charge_e": [2.6, 2.65, 2.66, 2.66, 2.66, 2.66, 2.65, 2.6]}, "spacings_between_them_A": [1.839, 2.007, 2.011, 1.969, 2.011, 2.007, 1.839], "their_changes_from_the_crystal's_percent": [0.7, 9.9, 10.1, 7.8, 10.1, 9.9, 0.7], "each_face's_anions_and_any_foreign_ones_inside": {"top": ["1 O on 2 cations at 2.04 Å, -1.27 e", "3 O on 3 cations at 2.13 Å, -1.31 e"], "bottom": ["1 O on 2 cations at 2.04 Å, -1.27 e", "3 O on 3 cations at 2.13 Å, -1.31 e"]}, "cell_A": [[5.002, 0.0, 0.0], [0.0, 6.917, 0.0], [0.0, 0.0, 29.7]], "fractional_positions": {"O": "0.8990 0.5633 0.7645; 0.7870 0.0124 0.7354; 0.2657 0.0659 0.7318; 0.2609 0.5051 0.7121; 0.7390 0.3263 0.6879; 0.7756 0.7372 0.6726; 0.2785 0.8121 0.6640; 0.3122 0.2455 0.6449; 0.8144 0.0534 0.6257; 0.7708 0.4828 0.6022; 0.2614 0.5562 0.5970; 0.2155 0.9796 0.5760; 0.7153 0.7960 0.5576; 0.7624 0.2175 0.5362; 0.2684 0.2924 0.5313; 0.3171 0.7171 0.5090; 0.8170 0.5324 0.4910; 0.7684 0.9574 0.4687; 0.2622 0.0320 0.4638; 0.2149 0.4536 0.4423; 0.7151 0.2701 0.4239; 0.7609 0.6933 0.4029; 0.2702 0.7669 0.3977; 0.3139 0.1961 0.3743; 0.8117 0.0041 0.3550; 0.7780 0.4377 0.3359; 0.2749 0.5122 0.3274; 0.2387 0.9233 0.3122; 0.7607 0.7445 0.2878; 0.7649 0.1835 0.2682; 0.2861 0.2371 0.2645; 0.3980 0.6861 0.2355", "Hf": "0.9994 0.3058 0.7356; 0.0370 0.7817 0.7251; 0.5466 0.0417 0.6803; 0.4826 0.5233 0.6565; 0.9805 0.7837 0.6087; 0.0500 0.2540 0.5930; 0.5515 0.5164 0.5416; 0.4800 0.9956 0.5246; 0.9798 0.2540 0.4753; 0.0514 0.7332 0.4584; 0.5496 0.9956 0.4070; 0.4801 0.4659 0.3913; 0.9819 0.7264 0.3434; 0.0461 0.2080 0.3197; 0.5363 0.4678 0.2749; 0.4985 0.9436 0.2644"}}, "notes_on_the_results": {"doubts": ["This film has left the phase that it was cut from, so its values are those of what it became, and its energy for each area isn't that phase's surface energy. "]}, "run_times": ["a crystal's r²SCAN+rVV10 relaxation in VASP, with steps from PET-MAD, 7 runs (12 atoms): 264 to 519 s each on 8 vCPUs (AMD EPYC).", "a search of the faces with the learned potential PET-MAD, 2 runs (48 atoms): 194 to 279 s each on 16 vCPUs (AMD EPYC).", "a film's r²SCAN+rVV10 relaxation in VASP, with steps from PET-MAD, 6 runs (48 atoms): 487 to 1,926 s each on 16 vCPUs (AMD EPYC, Intel Xeon).", "relaxations with the learned potential PET-MAD, 2 runs (48 atoms): 59 to 121 s each on 8 vCPUs (AMD EPYC, Intel Xeon).", "a film's single points in VASP, in r²SCAN+rVV10, r²SCAN, PBEsol and the LDA, with Bader's charges by critic2 (48 atoms): 462 s on 16 vCPUs (Intel Xeon).", "a film's one-shot HSE06 single point in VASP, after one in r²SCAN+rVV10 (48 atoms): 684 s on 16 vCPUs (Intel Xeon).", "a film's HSE06 single point in VASP, after one in r²SCAN+rVV10 (48 atoms): 4,450 s on 32 vCPUs (AMD EPYC).", "a crystal's single points in VASP, in r²SCAN+rVV10, r²SCAN, PBEsol and the LDA, with Bader's charges by critic2, 3 runs (12 atoms): 111 to 288 s each on 8 vCPUs (AMD EPYC).", "a crystal's one-shot HSE06 single point in VASP, after one in r²SCAN+rVV10, 4 runs (12 atoms): 104 to 212 s each on 8 vCPUs (AMD EPYC).", "a crystal's HSE06 single point in VASP, after one in r²SCAN+rVV10, 4 runs (12 atoms): 583 to 969 s each on 32 vCPUs (AMD EPYC).", "a crystal's r²SCAN+rVV10 relaxation in VASP, with steps from PET-MAD, 3 runs (12 to 24 atoms): 415 to 482 s each on 16 vCPUs (AMD EPYC).", "a crystal's single points in VASP, in r²SCAN+rVV10, r²SCAN, PBEsol and the LDA, with Bader's charges by critic2 (12 atoms): 176 s on 16 vCPUs (AMD EPYC)."]}